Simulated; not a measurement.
{"formula": "Al2SbAs", "space_group": "P-4m2", "property": "barrier to an ion's migration", "of": {"ion": "Al", "charge": 3, "mechanism": "interstitial", "path": "the easiest"}, "method": {"name": "r²SCAN+rVV10 in a supercell, on paths from nudged elastic bands in the learned potential PET-MAD", "program": "The DFT code, with UPET 0.3.1 and ASE 3.30 for the paths", "known_error": "For insulators' own interstitials we have compared only four barriers with measurements, and plain r²SCAN was 0.2 to 0.4 eV too low for F in three fluorites, and 0.06 for Ag in AgBr."}, "notes": ["The barrier is the least energy, above the lowest form of one isolated interstitial, at which the hops that were found join into an endless path. The energy to make the interstitial, its binding to other defects, and zero-point motion are left out.", "The supercell has 64 atoms and repeats every 11.8 Å, with the crystal's lattice held. The interstitial is made by adding Al³⁺, against a uniform background charge, so no polaron goes with it. A real interstitial may take a lower charge than that.", "The potential's own values, the hops' lengths and the size corrections come from structures that the learned potential PET-MAD relaxed and DFT didn't. The potential was trained on r²SCAN, and has no notion of charge.", "Each energy has its own size correction, for the strain between the defect and its periodic copies, which the potential finds in a cell of 256 atoms.", "The search follows a limited number of forms and hops, and can miss a lower path.", "Fixed settings of the search for hops, unless a run says otherwise: BFGS relaxes the defect's forms to 0.015 eV/Å or for 150 steps, whichever comes first. A band starts with 5 to 9 images between its ends, and has springs of 1 eV/Å² and the improved tangent. FIRE moves it to 0.3 eV/Å or for 25 steps, and then, with its top image climbing and looser limits for the others, to 0.04 eV/Å or for 80 steps. A band that passes a resting place is split there. A top image that hasn't settled is then moved on its own, by BFGS. A hop is given up if its ends relax to other places, if over 0.12 eV/Å is left on its top image, or if an atom jumps over 2.2 Å between images. In a larger cell BFGS relaxes each form and saddle to 0.01 eV/Å or for 110 steps, with a saddle kept from moving along its band. Any band still running 120 minutes into the search is stopped, and so is any relaxation at 180 minutes.", "Fixed settings of DFT's correction of a hop: it takes up to 10 quasi-Newton steps, which start from the potential's force constants and move no atom over 0.2 Å. They end once the next is predicted to change the energy by under 0.02 eV, or 0.06 after the last that is allowed, and that change is added. A saddle whose first forces reach 0.15 eV/Å (rms) is also tested by a step off it, if any step is left.", "The values leave out spin–orbit coupling.", "The remaining notes are on the crystal's structure and ground state.", "Without spin–orbit coupling, a narrow gap in r²SCAN+rVV10 of a compound of Sb, Te, Hg or Tl can be too wide as well as too narrow.", "With spin–orbit coupling a gap in r²SCAN+rVV10 is usually too narrow, so it needn't be nearer the real one than the gap without."], "values": {"barrier_eV": 0.62, "path_crosses_the_crystal": "in the ab plane", "hops_calculated_in_DFT": [{"between": "form A and form A", "atoms_move_by_Å": [2.63, 2.61], "saddle_above_the_lowest_form_eV": 0.62}], "neighbours_of_the_ion_that_moves_farthest": {"at_the_limiting_saddle": "1 As at 2.40 Å and 2 Sb at 2.72 Å", "nearest_other_atom_there": "Al at 3.00 Å", "nearest_As_there_had_they_not_moved": "2.25 Å"}, "size_correction_in_the_barrier_eV": -0.05, "by_the_learned_potential_alone": {"barrier_eV": 0.72, "energies_along_the_limiting_hop_without_size_correction_eV": [0.0, 0.24, 0.59, 0.75, 0.77, 0.75, 0.59, 0.24, 0.0], "limiting_hop_bows_by_Å": 0.2}}, "structure": {"cell": {"a": 4.177, "c": 5.92}, "sites": [["Al", "2g", 0, 0.5, 0.2692], ["Sb", "1a", 0, 0, 0], ["As", "1c", 0.5, 0.5, 0.5]], "relaxed_in": "r²SCAN+rVV10", "starting_structure": "an ordered model of a disordered alloy, made by putting other elements into a structure from the Materials Project or the Crystallography Open Database and relaxing it with the learned potential PET-OMat"}, "ground_state": {"method": "r²SCAN+rVV10", "program": "dft", "energy_above_hull_meV_per_atom": 37, "magnetic_order": "none"}, "notes_on_the_results": {"notes": ["As the potential relaxes it, without DFT, the interstitial can rest in several forms. Form A is at (0.50, 0.50, 0.00), with 4 Al at 2.75 Å, 2 As at 2.93 Å and 4 Sb at 2.99 Å. Form B, which is 0.26 eV higher, is at (0.50, 0.00, 0.26), with 2 As at 2.53 Å and 2 Sb at 2.68 Å. Form C, which is 0.53 eV higher, is at (0.00, 0.00, 0.50), with 4 Al at 2.65 Å, 4 As at 2.95 to 2.98 Å and 2 Sb at 3.02 Å.", "On the potential's interstitial and saddle, r²SCAN+rVV10 found forces of 0.17 eV/Å (rms). Relaxing them in r²SCAN+rVV10 moved atoms by up to 0.20 Å. That took 1 step for the interstitial and 1 step for the saddle.", "Joining hops into one network in all three directions takes 1.13 eV without a size correction, by a calculation that rests partly on structures which only the potential relaxed.", "In the supercell the potential has 0.77 eV for the saddle that limits its own easiest path, and on the same structures, with no atom moved, a second potential, PET-OMat, has 0.61 eV."]}, "run_times": {"this_property": ["The learned potential PET-MAD, relaxations and nudged elastic bands for an interstitial's hops (65 atoms, at least 5 paths, minima and saddles relaxed again with 257 atoms): 1.8 min on 16 vCPUs (Intel Xeon).", "The learned potential PET-MAD, finite-difference Hessian to precondition DFT's steps, 2 runs (65 atoms): 46 to 47 s each on 4 vCPUs (Intel Xeon).", "r²SCAN+rVV10 single point, 5 runs (65 atoms, 1 k-point, charged cell): 25 to 28 s each on 4 vCPUs (AMD EPYC), summing to 2.2 min.", "Together these used 44 vCPU-minutes."]}}